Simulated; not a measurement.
{"formula": "Tl2Ag5F12", "space_group": "P-1", "property": "effective masses", "method": {"name": "r²SCAN without spin–orbit coupling or phonons, as the bare bands' conductivity masses, averaged over each edge's carriers at 300 K", "program": "The DFT code and BoltzTraP2 26.3.1", "known_error": "We have no test on magnets or on bands as narrow as its holes', whose masses depend strongly on the functional, and whose real carriers often hop as small polarons."}, "notes": ["A carrier's mass is the harmonic mean over directions.", "The distance to the next band is the least at one k-point, among the states within 0.1 eV of the edge.", "Spin–orbit coupling on its heavy atoms can change the masses markedly.", "The moments are held in their order, which a real crystal may have lost at 300 K. Another order, even of nearly the same energy, can halve or double a heavy mass.", "Values are capped at 50 mₑ. A heavier mass is only rough, and the interpolation's noise can make it far too light.", "The remaining notes are on the crystal's structure and ground state.", "r²SCAN can choose the wrong magnetic order, or give one to a crystal that really has none."], "caution": "Some of these results are doubtful; see the notes after them.", "structure": {"cell": {"a": 5.49, "b": 5.591, "c": 9.699, "alpha": 99.87, "beta": 99.35, "gamma": 101.56}, "sites": [["Tl", "2i", 0.2746, 0.1856, 0.4617], ["Ag", "1a", 0, 0, 0], ["Ag", "2i", 0.1939, 0.5961, 0.2008], ["Ag", "2i", 0.3777, 0.6728, 0.8574], ["F", "2i", 0.0271, 0.791, 0.4127], ["F", "2i", 0.0355, 0.2254, 0.2733], ["F", "2i", 0.2061, 0.3438, 0.9649], ["F", "2i", 0.3345, 0.9087, 0.0806], ["F", "2i", 0.4459, 0.5485, 0.6246], ["F", "2i", 0.4849, 0.0559, 0.6359]], "relaxed_in": "r²SCAN", "starting_structure": "a calculated one from the Alexandria database"}, "values": {"electron_mass_mₑ": 0.6, "electron_masses_by_direction_mₑ": {"at 25° from [110]": 0.46, "at 17° from a": 0.62, "at 15° from the normal to the ab plane": 0.83}, "electron_density_of_states_mass_mₑ": 0.6, "effective_density_of_conduction_states_at_300_K_per_cm3": 1.2e+19, "distance_to_the_next_conduction_band_of_its_spin_eV": 0.24, "hole_mass_mₑ": 31, "hole_masses_by_direction_mₑ": {"at 15° from [11−1]": 17, "at 26° from [1−1−1]": 38, "at 25° from the normal to the bc plane": "over 50"}, "hole_density_of_states_mass_mₑ": 22, "effective_density_of_valence_states_at_300_K_per_cm3": 2.6e+21, "distance_to_the_next_valence_band_of_its_spin_eV": 0.0}, "ground_state": {"method": "r²SCAN", "program": "dft", "energy_above_hull_meV_per_atom": 39, "magnetic_order": "antiferromagnetic", "kind_of_order_is_decided_in_this_method": false}, "notes_on_the_results": {"notes": ["Holes: 17.3 mₑ at 15° from [11−1], 38.4 at 26° from [1−1−1] and 83 at 25° from the normal to the bc plane, with a harmonic mean of 31.4. Their density-of-states mass, with all bands and valleys, is 22.0 mₑ. At the edge's own wavevector, the next band of its spin lies 0.02 eV lower. Among the states within 0.1 eV of the edge, that vertical distance falls to zero.", "The gap of these bands, 0.53 eV, is well under HSE06's, 1.80, so their edges may be other states than the real ones, or have other shapes.", "The magnetic cell is twice as large as the crystal's primitive cell. That folds the bands, so the next band can be the same one, brought from another wavevector.", "The remaining notes are on the crystal's structure and ground state.", "The crystal's relaxation began in space group C2/m with 19 atoms in the primitive cell, and didn't keep that symmetry.", "The magnetic order is undecided, since the lowest states are too close to rank with confidence.", "The ground state's band edges weren't searched for again with spin–orbit coupling, so its gap with that may be too wide.", "Without a U, the gap in r²SCAN of a compound with moments on an open d shell can be several times too narrow."]}, "run_times": {"this_property": ["r²SCAN single point with band energies, 9 runs (38 atoms, 84 k-points, spin-polarised): from 2.0 min (bands at 131 k-points) to 4.6 min (bands at 160 k-points) on 16 vCPUs, summing to 27 min.", "BoltzTraP2, band interpolation and Boltzmann transport (38 atoms, 22 bands, 576 irreducible k-points): 10 s on 4 vCPUs (AMD EPYC).", "Together these used 7.2 vCPU-hours."]}}